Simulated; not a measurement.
{"formula": "Sr2Cu3Au", "space_group": "Fmmm", "property": "plasma frequency and Fermi velocity", "method": {"name": "r²SCAN", "program": "The DFT code and BoltzTraP2 26.3.1", "known_error": "In our tests on 28 metals, its plasma frequencies missed the measured ones by 13% in the median and were mostly too high, most of all in the magnets Fe and FeSn, at 1.7 and 2.6 times the measured."}, "notes": ["BoltzTraP2 interpolated the bands from 6647 irreducible k-points. The sums over the Fermi surface are at 300 K, without spin–orbit coupling. The plasma frequency is Drude's, unscreened. All electrons are taken to have one mean free path λ, which isn't calculated. Correlations that make electrons heavier are left out."], "structure": {"cell": {"a": 8.4, "b": 8.711, "c": 15.031}, "sites": [["Sr", "8f", 0.25, 0.25, 0.25], ["Sr", "8g", 0.2486, 0, 0], ["Cu", "8i", 0, 0, 0.3395], ["Cu", "16m", 0, 0.2414, 0.4194], ["Au", "8i", 0, 0, 0.167]], "relaxed_in": "r²SCAN", "starting_structure": "a calculated one from the Alexandria database"}, "values": {"plasma_frequency_eV": 4.56, "rms_fermi_velocity_1e5_m_per_s": 7.31, "resistivity_times_mean_free_path_1e-16_ohm_m2": 18.1, "lowest_plasma_frequency_eV": 3.98, "highest_plasma_frequency_eV": 4.89, "resistivity_times_mean_free_path_along_best_axis_1e-16_ohm_m2": 15.7, "resistivity_times_mean_free_path_along_worst_axis_1e-16_ohm_m2": 23.8}, "ground_state": {"method": "r²SCAN", "program": "dft", "energy_above_hull_meV_per_atom": 55, "magnetic_order": "none"}, "notes_on_the_results": {"notes": ["The plasma frequency is 4.89 eV along b, 4.76 along c and 3.98 along a, with a root mean square of 4.56. On their own k-mesh, these sums have 0.34 states per eV and atom at the Fermi level.", "The resistivity times λ is 15.7 × 10⁻¹⁶ Ω m² along b, 16.7 along c and 23.8 along a, with a harmonic mean of 18.1."]}, "run_times": {"this_property": ["r²SCAN single point with band energies, 22 runs (12 atoms, 192 k-points): from 19 s (bands at 471 k-points) to 1.8 min (bands at 738 k-points) on 16 vCPUs, summing to 19 min.", "BoltzTraP2, band interpolation and Boltzmann transport, 5 runs (12 atoms, 7 bands): from 5 s (54 irreducible k-points) to 30 s (2,293 irreducible k-points) on 4 vCPUs (AMD EPYC), summing to 58 s.", "BoltzTraP2, band interpolation and Boltzmann transport (12 atoms, 7 bands, 6,647 irreducible k-points): 3.5 min on 32 vCPUs (AMD EPYC).", "Together these used 7.0 vCPU-hours."]}}